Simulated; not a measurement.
{"series": "Dopants on 1.56% of the Al sites of AlAs (3.4×10²⁰ cm⁻³)", "what_changes": "the dopant", "about": "These values are gathered from the members' own records, and the series may have further members that aren't given here. A pair of members is compared in the methods that have both. The methods disagree on it if two put it in opposite orders, each by more than any stated margin, and it's otherwise too close to tell if one is within that margin. Signs are counted likewise. A percentage is null where the mean size is within the margin. Agreement between methods doesn't show that they're right.", "quantities": [{"quantity": "free electrons for each dopant, with holes negative", "methods_and_checks": ["Plane-wave PAW calculations in VASP 6.6.1 (our patched build) of ordered supercells with the undoped lattice, on r²SCAN's structures (with rVV10 in a layered host), with no spin–orbit coupling. Our own script unfolds their bands onto the host's."], "members": [{"member": "Be", "r²SCAN": -1.0, "TASK": -1.0, "LAK": -1.0}, {"member": "C", "note": "In r²SCAN, TASK and LAK it has a moment. In TASK and LAK other states lie between the host's edges, so the cell's own gap is narrower.", "r²SCAN": 0.0, "TASK": 0.0, "LAK": 0.0}, {"member": "Mg", "r²SCAN": -1.0, "TASK": -1.0, "LAK": -1.0}, {"member": "Si", "HSE06": 1.0, "r²SCAN": 1.0, "TASK": 1.0, "LAK": 1.0}, {"member": "Zn", "r²SCAN": -1.0, "TASK": -1.0, "LAK": -1.0}, {"member": "Ge", "note": "In r²SCAN, TASK and LAK it has a moment. In TASK and LAK other states lie between the host's edges, so the cell's own gap is narrower.", "r²SCAN": 0.0, "TASK": 0.0, "LAK": 0.0}, {"member": "Cd", "note": "In r²SCAN, TASK and LAK its carriers are neither clearly free nor clearly bound. In r²SCAN, TASK and LAK a band edge isn't well defined."}, {"member": "Sn", "note": "In TASK it has a moment. In TASK its own states pin the Fermi level, so its carriers are a rough estimate, which is very sensitive to its bonds and the k-mesh. In r²SCAN and LAK its carriers are neither clearly free nor clearly bound.", "TASK": 0.22}], "agreement": {"margin": 0.15, "all methods": {"on_each_member's_sign": {"agree": 4, "disagree": 0, "too_close_to_tell": 2}, "on_each_pair's_order": {"agree": 11, "disagree": 0, "too_close_to_tell": 4}}, "r²SCAN against TASK": {"on_each_member's_sign": {"agree": 4, "disagree": 0, "too_close_to_tell": 2}, "on_each_pair's_order": {"agree": 11, "disagree": 0, "too_close_to_tell": 4}, "mean_difference": 0.0, "mean_absolute_difference_as_percent_of_the_mean_size": 0.0, "mean_absolute_difference_in_changes_between_members_as_percent_of_their_mean_size": 0.0}, "LAK against TASK": {"on_each_member's_sign": {"agree": 4, "disagree": 0, "too_close_to_tell": 2}, "on_each_pair's_order": {"agree": 11, "disagree": 0, "too_close_to_tell": 4}, "mean_difference": 0.0, "mean_absolute_difference_as_percent_of_the_mean_size": 0.0, "mean_absolute_difference_in_changes_between_members_as_percent_of_their_mean_size": 0.0}}}, {"quantity": "the change in the gap between the host's band edges, at the undoped lattice, in eV", "methods_and_checks": ["Plane-wave PAW calculations in VASP 6.6.1 (our patched build) of ordered supercells with the undoped lattice, on r²SCAN's structures (with rVV10 in a layered host), with no spin–orbit coupling. Our own script unfolds their bands onto the host's. None of these functionals has the carriers' dynamical screening, which narrows a real doped crystal's gap, and only the hybrid has part of their exchange. The gap's narrowing by carriers missed our check: for Si in β-Ga₂O₃ and Zn in GaAs, HSE06 gave only about 12% of that inferred from measurements, and the meta-GGAs about 5%. For 11 isovalent dopants in tetrahedral hosts and In₂O₃, HSE06's change of gap, with the lattice free, always had the measured sign, and a median error of 0.02 eV, or 18% (15 to 34% in the meta-GGAs). It missed our check on the differences between one host's dopants. The array's shape matters. For 147 dopants in two shapes of cell, scaled to one concentration, r²SCAN's change of gap differed by a median of 0.012 eV (28% of it), and for one in ten by over 0.04 eV, or more than its own size. The edges are the host's own, at Γ and at X, and each is the mean of any states that the dopant splits, at one k-point of the cell. Its own states, a split-off one or another valley may lie further into the gap."], "members": [{"member": "Be", "r²SCAN": -0.019, "TASK": -0.024, "LAK": -0.023}, {"member": "C", "note": "In r²SCAN, TASK and LAK it has a moment. In TASK and LAK other states lie between the host's edges, so the cell's own gap is narrower.", "r²SCAN": -0.021, "TASK": -0.034, "LAK": -0.027}, {"member": "Mg", "r²SCAN": -0.031, "TASK": -0.032, "LAK": -0.036}, {"member": "Si", "HSE06": -0.033, "r²SCAN": -0.023, "TASK": -0.047, "LAK": -0.024}, {"member": "Zn", "r²SCAN": -0.048, "TASK": -0.057, "LAK": -0.058}, {"member": "Ge", "note": "In r²SCAN, TASK and LAK it has a moment. In TASK and LAK other states lie between the host's edges, so the cell's own gap is narrower.", "r²SCAN": -0.004, "TASK": -0.006, "LAK": -0.006}, {"member": "Cd", "note": "In r²SCAN, TASK and LAK its carriers are neither clearly free nor clearly bound. In r²SCAN, TASK and LAK a band edge isn't well defined."}, {"member": "Sn", "note": "In TASK it has a moment. In TASK its own states pin the Fermi level, so its carriers are a rough estimate, which is very sensitive to its bonds and the k-mesh. In r²SCAN and LAK its carriers are neither clearly free nor clearly bound.", "r²SCAN": -0.01, "TASK": -0.016, "LAK": -0.009}], "agreement": {"margin": 0.01, "all methods": {"on_each_member's_sign": {"agree": 5, "disagree": 0, "too_close_to_tell": 2}, "on_each_pair's_order": {"agree": 12, "disagree": 1, "too_close_to_tell": 8}}, "TASK against r²SCAN": {"on_each_member's_sign": {"agree": 5, "disagree": 0, "too_close_to_tell": 2}, "on_each_pair's_order": {"agree": 12, "disagree": 0, "too_close_to_tell": 9}, "mean_difference": -0.00857, "mean_absolute_difference_as_percent_of_the_mean_size": 38.5, "mean_absolute_difference_in_changes_between_members_as_percent_of_their_mean_size": 53.4}, "LAK against r²SCAN": {"on_each_member's_sign": {"agree": 5, "disagree": 0, "too_close_to_tell": 2}, "on_each_pair's_order": {"agree": 14, "disagree": 0, "too_close_to_tell": 7}, "mean_difference": -0.00386, "mean_absolute_difference_as_percent_of_the_mean_size": 18.6, "mean_absolute_difference_in_changes_between_members_as_percent_of_their_mean_size": 25.8}}}, {"quantity": "the change in the gap once the lattice is free, in eV", "methods_and_checks": ["Plane-wave PAW calculations in VASP 6.6.1 (our patched build) of ordered supercells with the undoped lattice, on r²SCAN's structures (with rVV10 in a layered host), with no spin–orbit coupling. Our own script unfolds their bands onto the host's. None of these functionals has the carriers' dynamical screening, which narrows a real doped crystal's gap, and only the hybrid has part of their exchange. The gap's narrowing by carriers missed our check: for Si in β-Ga₂O₃ and Zn in GaAs, HSE06 gave only about 12% of that inferred from measurements, and the meta-GGAs about 5%. For 11 isovalent dopants in tetrahedral hosts and In₂O₃, HSE06's change of gap, with the lattice free, always had the measured sign, and a median error of 0.02 eV, or 18% (15 to 34% in the meta-GGAs). It missed our check on the differences between one host's dopants. The array's shape matters. For 147 dopants in two shapes of cell, scaled to one concentration, r²SCAN's change of gap differed by a median of 0.012 eV (28% of it), and for one in ten by over 0.04 eV, or more than its own size. The edges are the host's own, at Γ and at X, and each is the mean of any states that the dopant splits, at one k-point of the cell. Its own states, a split-off one or another valley may lie further into the gap. To that is added the undoped host's change of gap, in r²SCAN, under the strain that would free the doped cell."], "members": [{"member": "Be", "r²SCAN": -0.024, "TASK": -0.03, "LAK": -0.029}, {"member": "C", "note": "In r²SCAN, TASK and LAK it has a moment. In TASK and LAK other states lie between the host's edges, so the cell's own gap is narrower.", "r²SCAN": -0.031, "TASK": -0.045, "LAK": -0.037}, {"member": "Mg", "r²SCAN": -0.027, "TASK": -0.028, "LAK": -0.032}, {"member": "Si", "HSE06": -0.036, "r²SCAN": -0.026, "TASK": -0.051, "LAK": -0.027}, {"member": "Zn", "r²SCAN": -0.048, "TASK": -0.057, "LAK": -0.058}, {"member": "Ge", "note": "In r²SCAN, TASK and LAK it has a moment. In TASK and LAK other states lie between the host's edges, so the cell's own gap is narrower.", "r²SCAN": -0.001, "TASK": -0.004, "LAK": -0.004}, {"member": "Cd", "note": "In r²SCAN, TASK and LAK its carriers are neither clearly free nor clearly bound. In r²SCAN, TASK and LAK a band edge isn't well defined."}, {"member": "Sn", "note": "In TASK it has a moment. In TASK its own states pin the Fermi level, so its carriers are a rough estimate, which is very sensitive to its bonds and the k-mesh. In r²SCAN and LAK its carriers are neither clearly free nor clearly bound.", "r²SCAN": -0.005, "TASK": -0.011, "LAK": -0.005}], "agreement": {"margin": 0.01, "all methods": {"on_each_member's_sign": {"agree": 5, "disagree": 0, "too_close_to_tell": 2}, "on_each_pair's_order": {"agree": 13, "disagree": 0, "too_close_to_tell": 8}}, "TASK against r²SCAN": {"on_each_member's_sign": {"agree": 5, "disagree": 0, "too_close_to_tell": 2}, "on_each_pair's_order": {"agree": 13, "disagree": 0, "too_close_to_tell": 8}, "mean_difference": -0.00914, "mean_absolute_difference_as_percent_of_the_mean_size": 39.5, "mean_absolute_difference_in_changes_between_members_as_percent_of_their_mean_size": 49.5}, "LAK against r²SCAN": {"on_each_member's_sign": {"agree": 5, "disagree": 0, "too_close_to_tell": 2}, "on_each_pair's_order": {"agree": 14, "disagree": 0, "too_close_to_tell": 7}, "mean_difference": -0.00429, "mean_absolute_difference_as_percent_of_the_mean_size": 18.5, "mean_absolute_difference_in_changes_between_members_as_percent_of_their_mean_size": 21.4}}}, {"quantity": "the Fermi level's depth into the valence band, in eV", "methods_and_checks": ["Plane-wave PAW calculations in VASP 6.6.1 (our patched build) of ordered supercells with the undoped lattice, on r²SCAN's structures (with rVV10 in a layered host), with no spin–orbit coupling. Our own script unfolds their bands onto the host's. The rise of the absorption edge, or of the Fermi level over the valence edge, missed our check: for 10 donors in oxides and GaN, HSE06's was always above the measured one, by a median of 0.24 eV, or 82%, and the meta-GGAs' by 0.23 to 0.29 eV. It had the right order in 39 of the 41 pairs of one lab's samples that differ by over 0.05 eV. Between two shapes of cell, for 120 donors and acceptors in r²SCAN, the dopant's effect on the Fermi level differed by a median of 0.006 eV (2% of its depth), and for one in ten by over 0.04 eV (9%). Its effect on the mass differed by under 4% of the mass for nine in ten."], "members": [{"member": "Be", "r²SCAN": 0.09, "TASK": 0.09, "LAK": 0.091}, {"member": "Mg", "r²SCAN": 0.082, "TASK": 0.082, "LAK": 0.083}, {"member": "Zn", "r²SCAN": 0.087, "TASK": 0.086, "LAK": 0.086}], "agreement": {"margin": 0.03, "all methods": {"on_each_member's_sign": {"agree": 3, "disagree": 0}, "on_each_pair's_order": {"agree": 0, "disagree": 0, "too_close_to_tell": 3}}, "TASK against r²SCAN": {"on_each_member's_sign": {"agree": 3, "disagree": 0}, "on_each_pair's_order": {"agree": 0, "disagree": 0, "too_close_to_tell": 3}, "mean_difference": -0.000333, "mean_absolute_difference_as_percent_of_the_mean_size": 0.4, "mean_absolute_difference_in_changes_between_members_as_percent_of_their_mean_size": null}, "LAK against r²SCAN": {"on_each_member's_sign": {"agree": 3, "disagree": 0}, "on_each_pair's_order": {"agree": 0, "disagree": 0, "too_close_to_tell": 3}, "mean_difference": 0.000333, "mean_absolute_difference_as_percent_of_the_mean_size": 1.2, "mean_absolute_difference_in_changes_between_members_as_percent_of_their_mean_size": null}}}, {"quantity": "the holes' optical mass, in free electron masses", "methods_and_checks": ["Plane-wave PAW calculations in VASP 6.6.1 (our patched build) of ordered supercells with the undoped lattice, on r²SCAN's structures (with rVV10 in a layered host), with no spin–orbit coupling. Our own script unfolds their bands onto the host's. The masses missed our check against measured plasma energies: for 10 pairs of host and dopant, HSE06's median error was 32%, and the meta-GGAs' 19 to 34%. In HSE06, Mo in In₂O₃ got no mass, and counts as a miss. P in Ge was within 1%, Sn in In₂O₃ about 10% too light, C in GaAs 45% too heavy, and Nb in SrTiO₃ 65% too light. Two labs' masses for Al in ZnO themselves differ by a factor of 1.8. Between two shapes of cell, for 120 donors and acceptors in r²SCAN, the dopant's effect on the Fermi level differed by a median of 0.006 eV (2% of its depth), and for one in ten by over 0.04 eV (9%). Its effect on the mass differed by under 4% of the mass for nine in ten."], "members": [{"member": "Be", "r²SCAN": 0.537, "TASK": 0.542, "LAK": 0.554}, {"member": "Mg", "r²SCAN": 0.582, "TASK": 0.589, "LAK": 0.608}, {"member": "Zn", "r²SCAN": 0.568, "TASK": 0.58, "LAK": 0.597}], "agreement": {"margin": 0.05, "all methods": {"on_each_member's_sign": {"agree": 3, "disagree": 0}, "on_each_pair's_order": {"agree": 0, "disagree": 0, "too_close_to_tell": 3}}, "TASK against r²SCAN": {"on_each_member's_sign": {"agree": 3, "disagree": 0}, "on_each_pair's_order": {"agree": 0, "disagree": 0, "too_close_to_tell": 3}, "mean_difference": 0.008, "mean_absolute_difference_as_percent_of_the_mean_size": 1.4, "mean_absolute_difference_in_changes_between_members_as_percent_of_their_mean_size": null}, "LAK against r²SCAN": {"on_each_member's_sign": {"agree": 3, "disagree": 0}, "on_each_pair's_order": {"agree": 0, "disagree": 0, "too_close_to_tell": 3}, "mean_difference": 0.024, "mean_absolute_difference_as_percent_of_the_mean_size": 4.3, "mean_absolute_difference_in_changes_between_members_as_percent_of_their_mean_size": null}}}, {"quantity": "the holes' optical mass over that of the undoped host's rigid bands with as many, less one, in %", "methods_and_checks": ["Plane-wave PAW calculations in VASP 6.6.1 (our patched build) of ordered supercells with the undoped lattice, on r²SCAN's structures (with rVV10 in a layered host), with no spin–orbit coupling. Our own script unfolds their bands onto the host's. Between two shapes of cell, for 120 donors and acceptors in r²SCAN, the dopant's effect on the Fermi level differed by a median of 0.006 eV (2% of its depth), and for one in ten by over 0.04 eV (9%). Its effect on the mass differed by under 4% of the mass for nine in ten."], "members": [{"member": "Be", "r²SCAN": 2.0, "TASK": 3.0, "LAK": 2.0}, {"member": "Mg", "r²SCAN": 10.0, "TASK": 12.0, "LAK": 12.0}, {"member": "Zn", "r²SCAN": 8.0, "TASK": 10.0, "LAK": 10.0}], "agreement": {"margin": 8.0, "all methods": {"on_each_member's_sign": {"agree": 1, "disagree": 0, "too_close_to_tell": 2}, "on_each_pair's_order": {"agree": 0, "disagree": 0, "too_close_to_tell": 3}}, "TASK against r²SCAN": {"on_each_member's_sign": {"agree": 1, "disagree": 0, "too_close_to_tell": 2}, "on_each_pair's_order": {"agree": 0, "disagree": 0, "too_close_to_tell": 3}, "mean_difference": 1.67, "mean_absolute_difference_as_percent_of_the_mean_size": null, "mean_absolute_difference_in_changes_between_members_as_percent_of_their_mean_size": null}, "LAK against r²SCAN": {"on_each_member's_sign": {"agree": 1, "disagree": 0, "too_close_to_tell": 2}, "on_each_pair's_order": {"agree": 0, "disagree": 0, "too_close_to_tell": 3}, "mean_difference": 1.33, "mean_absolute_difference_as_percent_of_the_mean_size": null, "mean_absolute_difference_in_changes_between_members_as_percent_of_their_mean_size": null}}}, {"quantity": "the lattice's mean linear strain over the dopants' density, in Å³", "methods_and_checks": ["r²SCAN in VASP 6.6.1 (our patched build): the stress of an ordered supercell, relaxed at the undoped lattice, over the host's stiffness. Against measured lattices, for 17 dopants in Si, Ge, diamond, GaAs, GaSb and two oxides, the median error in the strain over the dopants' density was 0.25 Å³, or 9%, with every sign right, which passed our check. In those oxides, Nb's in SrTiO₃ was 1% too large, and Sn's in In₂O₃ 37% too small. It has no layered host."], "members": [{"member": "Be", "r²SCAN": -3.57}, {"member": "C", "note": "In r²SCAN, TASK and LAK it has a moment. In TASK and LAK other states lie between the host's edges, so the cell's own gap is narrower.", "r²SCAN": -6.66}, {"member": "Mg", "r²SCAN": 2.39}, {"member": "Si", "r²SCAN": -1.99}, {"member": "Zn", "r²SCAN": -0.12}, {"member": "Ge", "note": "In r²SCAN, TASK and LAK it has a moment. In TASK and LAK other states lie between the host's edges, so the cell's own gap is narrower.", "r²SCAN": 1.58}, {"member": "Cd", "note": "In r²SCAN, TASK and LAK its carriers are neither clearly free nor clearly bound. In r²SCAN, TASK and LAK a band edge isn't well defined.", "r²SCAN": 3.11}, {"member": "Sn", "note": "In TASK it has a moment. In TASK its own states pin the Fermi level, so its carriers are a rough estimate, which is very sensitive to its bonds and the k-mesh. In r²SCAN and LAK its carriers are neither clearly free nor clearly bound.", "r²SCAN": 3.15}]}, {"quantity": "the scattering potential for holes, in eV Å³", "methods_and_checks": ["Plane-wave PAW calculations in VASP 6.6.1 (our patched build) of ordered supercells with the undoped lattice, on r²SCAN's structures (with rVV10 in a layered host), with no spin–orbit coupling. Our own script unfolds their bands onto the host's. The array folds host states near the valence edge onto each other, and the dopant's self-consistent potential mixes them. The scattering potential is the root-mean-square matrix element between those that first become nearly level, about 0.13 eV from the edge and 0.48 Å⁻¹ apart, times the cell's volume. Where a second band is nearly level at the same wavevector, the mean includes the element with it too, which may be zero by symmetry. In the Born approximation the rate of scattering between them goes as its square. It isn't a mobility, and says nothing of scattering between other states. It's left out where the dopant mixes them strongly with further levels. It hasn't been checked against measurements."], "members": [{"member": "Be", "r²SCAN": 34.0, "TASK": 36.0, "LAK": 35.0}, {"member": "Mg", "r²SCAN": 41.0, "TASK": 39.0}, {"member": "Zn", "r²SCAN": 50.0}], "agreement": {"margin": 10.0, "all methods": {"on_each_member's_sign": {"agree": 2, "disagree": 0}, "on_each_pair's_order": {"agree": 0, "disagree": 0, "too_close_to_tell": 1}}, "TASK against r²SCAN": {"on_each_member's_sign": {"agree": 2, "disagree": 0}, "on_each_pair's_order": {"agree": 0, "disagree": 0, "too_close_to_tell": 1}, "mean_difference": 0.0, "mean_absolute_difference_as_percent_of_the_mean_size": 5.3, "mean_absolute_difference_in_changes_between_members_as_percent_of_their_mean_size": null}}}, {"quantity": "the gap between the cell's own filled and empty bands, at the undoped lattice, in eV", "methods_and_checks": ["Plane-wave PAW calculations in VASP 6.6.1 (our patched build) of ordered supercells with the undoped lattice, on r²SCAN's structures (with rVV10 in a layered host), with no spin–orbit coupling. Our own script unfolds their bands onto the host's. It's over the k-points that were run, and counts the dopant's own bands. It's negative where they overlap, and isn't given where the carriers are clearly free or a band is partly filled."], "members": [{"member": "C", "note": "In r²SCAN, TASK and LAK it has a moment. In TASK and LAK other states lie between the host's edges, so the cell's own gap is narrower.", "TASK": 0.021, "LAK": 0.023}, {"member": "Ge", "note": "In r²SCAN, TASK and LAK it has a moment. In TASK and LAK other states lie between the host's edges, so the cell's own gap is narrower.", "TASK": 0.086, "LAK": 0.095}, {"member": "Cd", "note": "In r²SCAN, TASK and LAK its carriers are neither clearly free nor clearly bound. In r²SCAN, TASK and LAK a band edge isn't well defined."}, {"member": "Sn", "note": "In TASK it has a moment. In TASK its own states pin the Fermi level, so its carriers are a rough estimate, which is very sensitive to its bonds and the k-mesh. In r²SCAN and LAK its carriers are neither clearly free nor clearly bound."}], "agreement": {"margin": 0.01, "LAK against TASK": {"on_each_member's_sign": {"agree": 2, "disagree": 0}, "on_each_pair's_order": {"agree": 1, "disagree": 0}, "mean_difference": 0.0055, "mean_absolute_difference_as_percent_of_the_mean_size": 10.3, "mean_absolute_difference_in_changes_between_members_as_percent_of_their_mean_size": 10.8}}}, {"quantity": "the Fermi level's depth into the conduction band, in eV", "methods_and_checks": ["Plane-wave PAW calculations in VASP 6.6.1 (our patched build) of ordered supercells with the undoped lattice, on r²SCAN's structures (with rVV10 in a layered host), with no spin–orbit coupling. Our own script unfolds their bands onto the host's. The rise of the absorption edge, or of the Fermi level over the valence edge, missed our check: for 10 donors in oxides and GaN, HSE06's was always above the measured one, by a median of 0.24 eV, or 82%, and the meta-GGAs' by 0.23 to 0.29 eV. It had the right order in 39 of the 41 pairs of one lab's samples that differ by over 0.05 eV. Between two shapes of cell, for 120 donors and acceptors in r²SCAN, the dopant's effect on the Fermi level differed by a median of 0.006 eV (2% of its depth), and for one in ten by over 0.04 eV (9%). Its effect on the mass differed by under 4% of the mass for nine in ten."], "members": [{"member": "Si", "HSE06": 0.21, "r²SCAN": 0.198, "TASK": 0.206, "LAK": 0.172}, {"member": "Sn", "note": "In TASK it has a moment. In TASK its own states pin the Fermi level, so its carriers are a rough estimate, which is very sensitive to its bonds and the k-mesh. In r²SCAN and LAK its carriers are neither clearly free nor clearly bound.", "TASK": 0.086}]}]}